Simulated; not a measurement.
{"formula": "RhGe", "space_group": "Pnma", "property": "relaxed structure and ground state", "method": {"name": "rev-vdW-DF2", "program": "VASP 6.6.1", "in_general": "The crystal is relaxed with density functional theory in VASP, a plane-wave PAW code, using rev-vdW-DF2, a nonlocal van der Waals functional, with spin. DFT starts from a learned potential's guess (PET-MAD or PET-OMat) where that lies near the starting structure, and from the starting structure too where the guess goes far. A few collinear magnetic orders are tried wherever a moment survives, and the relaxation keeps the starting symmetry unless such an order lowers it. All this is at 0 K, for perfectly ordered crystals, without zero-point energy, spin–orbit coupling or a Hubbard U. VASP gives the energies, forces and stresses, and our own optimiser moves the atoms and the cell, with the stress corrected for the finite cutoff."}, "structure": {"cell": {"a": 5.677, "b": 3.349, "c": 6.422}, "sites": [["Rh", "4c", 0.0057, 0.25, 0.2032], ["Ge", "4c", 0.1934, 0.25, 0.5671]], "relaxed_in": "rev-vdW-DF2", "starting_structure": "a measured one from the Crystallography Open Database", "before_relaxation": {"space_group": "Pnma", "cell": {"a": 5.7, "b": 3.25, "c": 6.48}, "sites": [["Rh", "4c", 0.007, 0.25, 0.202], ["Ge", "4c", 0.191, 0.25, 0.564]]}}, "values": {"volume_Å3_per_atom": 15.26, "density_g_per_cm3": 9.55, "formation_energy_eV_per_atom": -0.526, "band_gap_eV": 0.0, "magnetic_order": "none"}, "measured": ["Measured at an unlisted temperature: a = 5.700 Å, b = 3.250 Å and c = 6.480 Å (Wyckoff, Crystal Structures, volume 1, 1963; COD 9008941). The relaxed volume is 1.7% larger. In the measured cell, the relaxed fractional coordinates put every atom within 0.03 Å of its measured place."], "notes_on_the_results": {"notes": ["Relaxed RhGe: space group Pnma, 8 atoms in the primitive cell, 15.26 Å³ per atom, 9.55 g/cm³", "Neighbours: Rh has 6 Ge at 2.48 to 2.57 Å and 4 Rh (2 at 2.90 and 2 at 3.10 Å). Ge has 6 Rh at 2.48 to 2.57 Å and 2 Ge at 2.89 Å.", "Formation energy: −0.526 eV per atom, from fcc Rh (space group Fm-3m) and Ge (space group Fd-3m).", "Magnetism: no moments. No lower state came from starting with parallel spins.", "Band gap (rev-vdW-DF2): none, so it is a metal. The density of states at the Fermi level, averaged over about 0.1 eV, is 0.50 per eV per atom."]}, "run_times": {"this_calculation": ["VASP, rev-vdW-DF2 single point, 4 runs (8 atoms): from 47 s (54 k-points, spin-polarised, light settings) to 89 s (360 k-points) on 16 vCPUs, summing to 4.7 min.", "The learned potential PET-OMat, finite-difference Hessian to precondition DFT's relaxation, 2 runs (8 atoms): 13 s each on 4 vCPUs (AMD EPYC).", "VASP, rev-vdW-DF2 relaxation, 2 runs (8 atoms): 7.3 min (360 k-points, 7 steps) and 9.5 min (168 k-points, 6 steps) on 16 vCPUs (Intel Xeon).", "VASP, rev-vdW-DF2 single point with band energies (8 atoms, 360 k-points, bands at 184 k-points): 3.2 min on 16 vCPUs (AMD EPYC).", "Together these used 6.6 vCPU-hours."]}}